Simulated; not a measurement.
{"formula": "CdInGaTeSe3", "space_group": "P1", "property": "electric field gradients and quadrupole couplings", "method": {"name": "r²SCAN+rVV10", "program": "dft", "known_error": "In our tests on 74 crystals, 83 quadrupole couplings of various elements lay typically 10% from the measured ones, and within 25% four times in five, though small ones can be far off."}, "notes": ["The gradients are for atoms at rest. Vzz is the tensor's principal value of largest size. A coupling is the size of eQVzz/h, for the isotope's tabulated quadrupole moment Q (Stone, IAEA, INDC(NDS)-0833, 2021). A site's number counts its element's sites in the structure's order.", "Spin–orbit coupling is left out, which can move the gradients at and beside In and Te. In our tests it moved some heavy elements' by next to nothing, and Bi's in Bi₂Se₃ by over half.", "The remaining notes are on the crystal's structure and ground state.", "The gap in r²SCAN+rVV10 is typically 20 to 30% too narrow, by our tests.", "With spin–orbit coupling a gap in r²SCAN+rVV10 is usually too narrow, so it needn't be nearer the real one than the gap without."], "caution": "Some of these results are doubtful; see the notes after them.", "values": {"sites": {"Cd": {"Vzz_1e21_V_per_m2": -1.19, "asymmetry": 0.84}, "In": {"Vzz_1e21_V_per_m2": 1.7, "asymmetry": 0.79, "isotope": "115In", "quadrupole_coupling_size_MHz": 31.7, "highest_NQR_line_MHz": 5.01}, "Ga": {"Vzz_1e21_V_per_m2": 1.84, "asymmetry": 0.08, "Vzz_axis": "at 62° to its shortest bond (to Se)", "isotope": "69Ga", "quadrupole_coupling_size_MHz": 7.61, "highest_NQR_line_MHz": 3.81}, "Te": {"Vzz_1e21_V_per_m2": -25.5, "asymmetry": 0.58}, "Se1": {"Vzz_1e21_V_per_m2": -17.3, "asymmetry": 0.62}, "Se2": {"Vzz_1e21_V_per_m2": -17.9, "asymmetry": 0.58}, "Se3": {"Vzz_1e21_V_per_m2": -16.6, "asymmetry": 0.68}}}, "structure": {"cell": {"a": 5.999, "b": 6.054, "c": 6.944, "alpha": 114.28, "beta": 114.47, "gamma": 91.46}, "sites": [["Cd", "1a", 0, 0, 0], ["In", "1a", 0.5171, 0.4882, 0.0036], ["Ga", "1a", 0.7743, 0.259, 0.5131], ["Te", "1a", 0.3963, 0.8768, 0.3032], ["Se", "1a", 0.1232, 0.1135, 0.721], ["Se", "1a", 0.6201, 0.5972, 0.7195], ["Se", "1a", 0.9061, 0.3948, 0.286]], "relaxed_in": "r²SCAN+rVV10", "starting_structure": "a calculated one from the Open Quantum Materials Database"}, "ground_state": {"method": "r²SCAN+rVV10", "program": "dft", "energy_above_hull_meV_per_atom": 18, "magnetic_order": "none"}, "notes_on_the_results": {"notes": ["By Löwdin's projections, Ga's p orbital along the axis of Vzz holds 0.61 electrons, and the two across it 0.60 each on average. These counts move charge from anions to cations, so they compare only between sites with like neighbours, and to about 0.03 electron. In our tests an imbalance of under 0.2 electron followed the gradient poorly.", "Where the asymmetry is near 1, Vzz's sign and axis say little."]}, "run_times": {"this_property": ["r²SCAN+rVV10 single point with electric field gradients (7 atoms, 216 k-points): 23 s on 16 vCPUs (Intel Xeon).", "r²SCAN+rVV10 single point (7 atoms, 216 k-points): 36 s on 16 vCPUs (Intel Xeon).", "Together these used 16 vCPU-minutes."]}}